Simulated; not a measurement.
{"formula": "KMgP", "space_group": "P4/nmm", "property": "surface energy and band edges", "of": {"face": "(1 0 3)", "termination": "KP, with Mg at 0.15 Å beneath it as cut"}, "method": {"name": "r²SCAN on a slab, with HSE06 for the band edges that are marked so", "program": "dft", "known_error": "In our tests on ten faces, ionisation energies were on average 0.4 eV off in HSE06 and 0.8 in r²SCAN, and up to 1.1 and 1.7 too low (MgO), and seven faces' affinities 0.3 and 0.4 eV off on average, and up to 0.9 and 1.2; the surface energy is untested."}, "notes": ["The band edges are the crystal's own, and leave out the face's states in the gap.", "The cut breaks 11.7 K–P (3.41 to 3.44 Å) and 2.9 Mg–P (2.63 Å) bonds per nm², for the two new faces together.", "The slab is bare and stoichiometric. A learned potential (PET-OMat) chose its cut and starting positions, from which r²SCAN relaxed it, with its middle held. A reconstruction may have been missed.", "The remaining notes are on the crystal's structure and ground state.", "The gap in r²SCAN is typically 20 to 30% too narrow, by our tests."], "structure": {"origin_choice": 2, "cell": {"a": 4.448, "c": 7.562}, "sites": [["K", "2c", 0.25, 0.25, 0.3602], ["Mg", "2a", 0.75, 0.25, 0], ["P", "2c", 0.25, 0.25, 0.8151]], "relaxed_in": "r²SCAN", "starting_structure": "a calculated one from the Materials Project", "slab": {"atoms": 48, "thickness_A": 17.5, "surface_cell": {"a": 4.45, "b": 15.34, "gamma": 90.0}}}, "values": {"surface_energy_J_per_m2": 0.49, "ionisation_energy_eV": 3.35, "electron_affinity_eV": 1.04, "ionisation_energy_hse06_eV": 3.58, "electron_affinity_hse06_eV": 1.08, "gap_at_face_eV": 1.24, "filled_surface_states_above_valence_top_eV": 0.15, "empty_surface_states_below_conduction_bottom_eV": 0.91, "tensile_surface_stress_averaged_over_directions_N_per_m": 0.2, "outer_atoms_move_out_from_slab_middle_A": {"P": -0.14, "K": 0.1}}, "ground_state": {"method": "r²SCAN", "program": "dft", "energy_above_hull_meV_per_atom": 0, "magnetic_order": "none"}, "run_times": {"this_property": ["The learned potential PET-OMat, first guess at the structure, which DFT may not use (6 atoms): 10 s on 4 vCPUs (Intel Xeon).", "The learned potential PET-OMat, screening and relaxations of candidate slabs, 3 runs (at most 128 atoms): from 59 s (1 face) to 2.1 min (12 faces) on 16 vCPUs, summing to 4.1 min.", "r²SCAN relaxation in a fixed cell (12 atoms, 16 k-points, cell with vacuum, 4 steps): 14 s on 4 vCPUs (Intel Xeon Platinum 8488C).", "r²SCAN single point, 2 runs: 5 s (6 atoms, 100 k-points) and 7 s (12 atoms, 25 k-points, cell with vacuum) on 4 vCPUs (Intel Xeon 6975P-C).", "r²SCAN relaxation in a fixed cell (18 atoms, 16 k-points, cell with vacuum, 2 steps): 14 s on 4 vCPUs (Intel Xeon).", "r²SCAN relaxation in a fixed cell, 4 runs (8 k-points, cell with vacuum): from 9 s (36 atoms, 2 steps) to 19 s (48 atoms, 5 steps) on 16 vCPUs, summing to 58 s.", "r²SCAN single point, 7 runs: from 8 s (6 atoms, 105 k-points) to 34 s (24 atoms, 15 k-points, cell with vacuum) on 4 vCPUs (Intel Xeon), summing to 2.1 min.", "r²SCAN single point, 3 runs (cell with vacuum): from 15 s (36 atoms, 15 k-points) to 31 s (48 atoms, 10 k-points) on 16 vCPUs (Intel Xeon), summing to 62 s.", "r²SCAN single point with band energies, 3 runs (cell with vacuum): from 5 s (18 atoms, 25 k-points, bands at 23 k-points) to 74 s (36 atoms, 15 k-points, bands at 26 k-points) on 16 vCPUs, summing to 1.8 min.", "r²SCAN single point with band energies (6 atoms, 75 k-points, bands at 1 k-point): 4 s on 4 vCPUs (Intel Xeon).", "HSE06 single point with band energies (6 atoms, 75 k-points, bands at 3 k-points): 12 s on 16 vCPUs (AMD EPYC).", "HSE06 single point, 3 runs (cell with vacuum): from 7 s (12 atoms, 9 k-points) to 50 s (30 atoms, 3 k-points) on 16 vCPUs (Intel Xeon), summing to 98 s.", "Together these used 2.8 vCPU-hours.", "These runs were for 3 cuts of its faces together."]}}